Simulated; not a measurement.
{"formula": "Bi3TeS2", "space_group": "P-3m1", "property": "phonon spectrum", "method": {"name": "harmonic phonons by finite displacements in r²SCAN+rVV10", "program": "The DFT code for the forces and phonopy 4.13 for the interpolation, with our own scripts for the force constants and sums", "known_error": "In our tests on crystals that r²SCAN makes metals without moments, the entropy at 298 K was typically 2% from the measured one and at worst 13% too low (13 crystals), the highest optical frequency at Γ, without any longitudinal shift, typically 4% and at worst 14% (14), and the zone's boundary wasn't tested."}, "notes": ["The force constants are from frozen waves at 8 distinct wavevectors, on a superlattice that is at least 14 Å across.", "The k-mesh stands for a supercell 44 Å across, and not the 48 or more that we aim at in a metal, to keep within our limits on one calculation's memory and time. The softest waves were calculated again with more k-points.", "The electrons are smeared by 0.15 eV, which weakens any anomaly that comes from the Fermi surface.", "The sums over the modes are given whether or not the crystal survives to each temperature, and leave out anharmonicity, thermal expansion and the electrons' part.", "The k-points can move a metal's low modes far: in our tests a denser mesh raised one by half in one metal, and made a large imaginary one real in another.", "An instability that the Fermi surface causes between the calculated wavevectors could be missed, as could a weak one to a uniform strain.", "The Debye temperature is that of a Debye spectrum with the same mean frequency, and can lie far from the usual one, which rests on the sound waves.", "The vibrations are calculated without spin–orbit coupling, which can shift them with such heavy atoms.", "The remaining notes are on the crystal's structure and ground state.", "The ground state's two gaps alone don't show whether spin–orbit coupling has inverted the bands."], "caution": "Some of these results are doubtful; see the notes after them.", "values": {"has_imaginary_modes": false, "highest_frequency_cm-1": 246, "optical_frequencies_at_gamma_cm-1": [15, 15, 17, 17, 22, 26, 36, 36, 36, 36, 66, 70, 90, 90, 96, 96, 108, 108, 131, 131, 134, 140, 140, 154, 155, 209, 209, 210, 217, 217, 232, 235, 239], "frequencies_at_zone_boundary_cm-1": {"A": [9, 9, 10, 10, 12, 14, 18, 18, 29, 36, 36, 36, 36, 65, 70, 91, 91, 95, 95, 109, 109, 132, 132, 134, 140, 140, 155, 155, 210, 210, 218, 218, 218, 231, 235, 240], "M": [30, 33, 41, 44, 44, 45, 46, 49, 49, 55, 56, 66, 66, 83, 85, 95, 98, 105, 105, 115, 122, 124, 129, 130, 132, 135, 142, 145, 177, 177, 190, 199, 201, 205, 236, 240], "L": [30, 33, 41, 44, 44, 45, 46, 49, 49, 55, 56, 66, 66, 83, 84, 95, 98, 104, 105, 115, 122, 124, 129, 130, 132, 135, 143, 145, 176, 177, 190, 199, 201, 205, 237, 240]}, "dispersion_cm-1": {"(ζ, 0, 0)": {"ζ = 0": [0, 0, 0, 15, 15, 17, 17, 22, 26, 36, 36, 36, 36, 66, 70, 90, 90, 96, 96, 108, 108, 131, 131, 134, 140, 140, 154, 155, 209, 209, 210, 217, 217, 232, 235, 239], "ζ = 1/4*": [14, 24, 25, 30, 40, 40, 43, 44, 46, 48, 51, 64, 67, 74, 75, 104, 105, 106, 109, 112, 118, 130, 133, 133, 141, 144, 144, 148, 177, 179, 195, 205, 210, 222, 239, 243], "ζ = 1/2": [30, 33, 41, 44, 44, 45, 46, 49, 49, 55, 56, 66, 66, 83, 85, 95, 98, 105, 105, 115, 122, 124, 129, 130, 132, 135, 142, 145, 177, 177, 190, 199, 201, 205, 236, 240]}, "(ζ, ζ, 0)": {"ζ = 0": [0, 0, 0, 15, 15, 17, 17, 22, 26, 36, 36, 36, 36, 66, 70, 90, 90, 96, 96, 108, 108, 131, 131, 134, 140, 140, 154, 155, 209, 209, 210, 217, 217, 232, 235, 239], "ζ = 1/3": [34, 34, 44, 44, 51, 54, 55, 55, 58, 64, 64, 82, 82, 85, 85, 100, 100, 100, 107, 117, 118, 118, 122, 122, 126, 128, 149, 149, 167, 167, 194, 194, 208, 208, 227, 232], "ζ = 1/2": [30, 33, 41, 44, 44, 45, 46, 49, 49, 55, 56, 66, 66, 83, 85, 95, 98, 105, 105, 115, 122, 124, 129, 130, 132, 135, 142, 145, 177, 177, 190, 199, 201, 205, 236, 240]}, "(0, 0, ζ)": {"ζ = 0": [0, 0, 0, 15, 15, 17, 17, 22, 26, 36, 36, 36, 36, 66, 70, 90, 90, 96, 96, 108, 108, 131, 131, 134, 140, 140, 154, 155, 209, 209, 210, 217, 217, 232, 235, 239], "ζ = 1/4*": [5, 5, 7, 13, 13, 18, 18, 19, 28, 36, 36, 36, 36, 65, 70, 90, 90, 95, 95, 109, 109, 131, 131, 134, 140, 140, 154, 155, 209, 209, 214, 217, 217, 232, 235, 240], "ζ = 1/2": [9, 9, 10, 10, 12, 14, 18, 18, 29, 36, 36, 36, 36, 65, 70, 91, 91, 95, 95, 109, 109, 132, 132, 134, 140, 140, 155, 155, 210, 210, 218, 218, 218, 231, 235, 240]}}, "density_of_states": {"bin_width_cm-1": 20, "percent_of_modes": [2, 9, 20, 7, 7, 12, 15, 6, 5, 3, 7, 4, 3]}, "mean_frequency_cm-1": 111, "mean_frequency_by_element_cm-1": {"Bi": 73, "Te": 98, "S": 174}, "debye_temperature_of_the_mean_frequency_K": 212, "widest_gap_cm-1": 0, "zero_point_energy_meV_per_atom": 20.6, "vibrational_free_energy_meV_per_atom": {"50 K": 19, "100 K": 10, "200 K": -20, "298 K": -62, "600 K": -236, "1000 K": -525}, "vibrational_entropy_J_per_K_mol_atoms": {"50 K": 9.9, "100 K": 21.3, "200 K": 36.4, "298 K": 45.9, "600 K": 63.0, "1000 K": 75.7}, "isochoric_heat_capacity_J_per_K_mol_atoms": {"50 K": 12.8, "100 K": 19.7, "200 K": 23.3, "298 K": 24.2, "600 K": 24.8, "1000 K": 24.9}, "isochoric_specific_heat_at_298_K_J_per_g_K": 0.177, "mean_on_site_force_constant_N_per_m": {"Bi": 88, "Te": 81, "S": 62}, "rms_displacement_along_one_axis_at_298_K_Å": null, "rms_displacement_along_one_axis_at_0_K_Å": null, "rms_displacement_by_axis_at_298_K_Å": null}, "structure": {"cell": {"a": 4.193, "c": 23.684}, "sites": [["Bi", "2c", 0, 0, 0.1115], ["Bi", "2d", "1/3", "2/3", 0.2606], ["Bi", "2d", "1/3", "2/3", 0.5372], ["Te", "2c", 0, 0, 0.3375], ["S", "2d", "1/3", "2/3", 0.0561], ["S", "2d", "1/3", "2/3", 0.8127]], "relaxed_in": "r²SCAN+rVV10", "starting_structure": "a calculated one, made by putting other elements into a structure from the Materials Project or the Crystallography Open Database and relaxing it with the learned potential PET-OMat"}, "ground_state": {"method": "r²SCAN+rVV10", "program": "dft", "energy_above_hull_meV_per_atom": 36, "magnetic_order": "none"}, "notes_on_the_results": {"notes": ["No mode is imaginary at the wavevectors that were calculated. Between them the interpolation dips to 7i cm⁻¹ in a few modes, which is probably its own error.", "The zone's boundary is listed only where a wave doubles the cell. The softest mode there has 73% of its kinetic energy on Bi and 18% on Te, and moves the atoms mostly perpendicular to c.", "The spectrum has no gap wider than 6 cm⁻¹.", "The displacements are unsettled and may be far off, and the sums at 50 to 200 K are less sure than the rest, since they rest on the longest waves, which the interpolation makes too soft.", "It's calculated as a metal, without LO–TO splitting, so if the real crystal has a gap, the top of each band of modes may be too low.", "The dispersion's lines are in the reciprocal axes of the conventional cell, and run from Γ up to the wave that doubles the primitive cell. A point with * is interpolated, which is least sure for the lowest branches, and can make a real mode imaginary. Here the interpolation may well make the lowest modes too soft.", "The remaining notes are on the crystal's structure and ground state.", "The ground state's bands, in r²SCAN+rVV10, touch or overlap only slightly, and that functional can close a real gap."]}, "run_times": {"this_property": ["r²SCAN+rVV10 single point, 82 runs: from 7 s (12 atoms, 216 k-points) to 14 min (72 atoms, 36 k-points) on 16 vCPUs, summing to 3.9 h.", "phonopy, phonon spectrum and thermal properties from given force constants (12 atoms): 2 s on 4 vCPUs (Intel Xeon).", "phonopy, phonon density of states from given force constants (12 atoms): 3 s on 4 vCPUs (Intel Xeon).", "phonopy, phonon dispersion from given force constants (12 atoms): 2 s on 4 vCPUs (Intel Xeon).", "Together these used 63 vCPU-hours."]}}